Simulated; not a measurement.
{"formula": "Cu3Au", "space_group": "Pm-3m", "property": "the elastic constants, and the bulk, shear and Young's moduli, in a hybrid", "method": {"name": "small strains in a hybrid, starting from the crystal as relaxed in HSEsol", "program": "dft", "run_in": "HSEsol", "as_run": ["The DFT code strained the relaxed crystal in HSEsol. Its stresses are corrected for a coarse k-mesh by runs of r²SCAN. r²SCAN has next to no gap there, so that correction is rough."], "in_general": "The crystal is strained slightly along each independent direction, in the hybrid that relaxed it and its own magnetic order. Each cell's atoms are relaxed on a coarse k-mesh, and r²SCAN's change of stress on a fine one corrects for that, except in a magnetic or correlated insulator, or where a strain nearly closes r²SCAN's gap. The moduli are Hill's means at 0 K. The DFT code relaxes the crystal and each strained cell's atoms, and gives the stresses. Our own scripts combine them and fit the constants.", "caveats": ["Those differ slightly, which adds to the error of any difference between the runs, and can by itself fail a check.", "It also exists as a random alloy. This is the ordered form, which has the same cubic axes."]}, "caution": "Some of these results are doubtful; see the notes after them.", "structure": {"cell": {"a": 3.723}, "sites": [["Cu", "3c", 0, 0.5, 0.5], ["Au", "1a", 0, 0, 0]], "relaxed_in": "HSEsol", "starting_structure": "a measured one from the Crystallography Open Database"}, "values": {"bulk_modulus_in_GPa": 156, "shear_modulus_in_GPa": 49, "Young's_modulus_in_GPa": 133}, "notes_on_the_results": {"notes": ["The DFT code strained the relaxed crystal in HSEsol. Its stresses are corrected for a coarse k-mesh by runs of r²SCAN. r²SCAN has next to no gap there, so that correction is rough.", "Elastic constants in GPa (atoms relaxed under strains of about 2%): C₁₁ = 189, C₁₂ = 139, C₄₄ = 77.0.", "A polycrystal, by Hill's mean: bulk modulus 156 GPa, shear modulus 49.0 GPa, Young's modulus 133 GPa, Poisson's ratio 0.36.", "With 686 k-points on the coarse mesh in place of 500, the bulk and shear moduli are 156 and 55.0 GPa, and single strains' stiffnesses move by up to 32%.", "Held at the hybrid's lattice and not its own, and with its atoms relaxed, r²SCAN gives a bulk modulus of 170 GPa and a shear modulus of 53.9 GPa."], "on_the_method": {"caveats": ["With 686 k-points on the coarse mesh in place of 500, the bulk and shear moduli are 156 and 55.0 GPa, and single strains' stiffnesses move by up to 32%."]}}, "run_times": {"this_calculation": ["r²SCAN relaxation in a fixed cell for the elastic constants, 3 runs (4 atoms, 20×20×20 k-mesh, 1 step): 7 to 25 s each on 16 vCPUs (AMD EPYC), summing to 52 s.", "HSEsol relaxation in a fixed cell for the elastic constants, 2 runs (4 atoms, 500 k-points, 1 step): 49 to 60 s each on 16 vCPUs.", "r²SCAN single point for the elastic constants, 4 runs (4 atoms): from 5 s (500 k-points) to 7 s (686 k-points) on 4 vCPUs (AMD EPYC), summing to 24 s.", "r²SCAN single point for the elastic constants, 2 runs (4 atoms, 20×20×20 k-mesh): 19 to 23 s each on 16 vCPUs.", "HSEsol single point for the elastic constants, 2 runs (4 atoms, 686 k-points): 60 to 70 s each on 16 vCPUs.", "Together these used 90 vCPU-minutes."]}}